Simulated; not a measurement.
{"formula": "PbZrO3", "space_group": "R-3c", "property": "Seebeck coefficient against doping and temperature", "of": {"carriers": "electrons"}, "method": {"name": "Boltzmann equation at a constant relaxation time, on HSE06's bands with spin–orbit coupling, as our own script fitted them to its levels and r²SCAN's", "program": "The DFT code and BoltzTraP2 26.3.1", "known_error": "In our only tests with gaps over 1 eV in r²SCAN, on three oxides and TiCoSb, whose gaps reach 2.2 eV, it fell short of all 14 measured coefficients, typically by a third."}, "notes": ["BoltzTraP2 interpolated the bands from 209 k-points that symmetry leaves distinct, and misses further points near the edges by about 1 meV.", "Each mass is that of one parabolic band with as many electrons and the same conductivity or Seebeck coefficient.", "The values without an axis are for grains of all orientations side by side.", "While one sign of carrier conducts, the coefficient depends on how the relaxation time changes with energy, and not on its length. The second set of values has scattering in proportion to the density of states, which in doped crystals missed measurements by more, nearly always falling short, and sometimes had the wrong sign.", "Doping only moves the Fermi level in the static crystal's bands, which is crude at 10²¹ per cm³. Phonon drag and polarons are left out, and whether the crystal can be so doped or so heated isn't calculated.", "The remaining notes are on the crystal's structure and ground state.", "The gap in r²SCAN is typically 20 to 30% too narrow, by our tests.", "With spin–orbit coupling a gap in r²SCAN is usually too narrow, so it needn't be nearer the real one than the gap without."], "caution": "Some of these results are doubtful; see the notes after them.", "values": {"net_doping_per_cm3": [1e+18, 1e+19, 1e+20, 1e+21], "seebeck_coefficient_microvolt_per_K": {"300 K": [-495, -300, -127, -50], "600 K": [-596, -399, -212, -88], "900 K": [-664, -466, -274, -121]}, "seebeck_coefficient_with_scattering_by_density_of_states_microvolt_per_K": {"300 K": [-440, -247, -84, 7], "600 K": [-529, -332, -146, -16], "900 K": [-584, -386, -194, -42]}, "seebeck_coefficient_by_axis_microvolt_per_K": {"a": {"300 K": [-494, -299, -126, -40], "600 K": [-591, -394, -206, -74], "900 K": [-653, -455, -263, -106]}, "c": {"300 K": [-496, -300, -128, -63], "600 K": [-604, -407, -222, -107], "900 K": [-680, -483, -292, -140]}}, "conductivity_over_relaxation_time_1e18_per_ohm_m_s": {"300 K": [0.06, 0.6, 5.7, 43], "600 K": [0.054, 0.54, 5.2, 40], "900 K": [0.048, 0.48, 4.6, 37]}, "conductivity_over_relaxation_time_by_axis_1e18_per_ohm_m_s": {"a": {"300 K": [0.058, 0.57, 5.5, 37], "600 K": [0.051, 0.51, 4.9, 34], "900 K": [0.044, 0.43, 4.2, 31]}, "c": {"300 K": [0.065, 0.64, 6.2, 53], "600 K": [0.06, 0.6, 5.8, 53], "900 K": [0.056, 0.56, 5.5, 50]}}, "fermi_level_above_the_conduction_band_bottom_eV": {"300 K": [-0.08, -0.02, 0.07, 0.27], "600 K": [-0.23, -0.11, 0.03, 0.25], "900 K": [-0.4, -0.22, -0.03, 0.22]}, "conductivity_mass_in_electron_masses": {"300 K": [0.47, 0.47, 0.49, 0.66], "600 K": [0.52, 0.52, 0.54, 0.7], "900 K": [0.59, 0.59, 0.61, 0.76]}, "seebeck_mass_in_electron_masses": {"300 K": [1.0, 1.0, 1.0, 1.7], "600 K": [1.1, 1.1, 1.2, 1.6], "900 K": [1.2, 1.2, 1.3, 1.5]}, "highest_power_factor_over_relaxation_time_1e10_W_per_m_K2_s": {"300 K": 11, "600 K": 32, "900 K": 55}, "doping_at_that_power_factor_per_cm3": {"300 K": 1e+21, "600 K": 9e+20, "900 K": 8e+20}, "seebeck_coefficient_at_that_power_factor_microvolt_per_K": {"300 K": -50, "600 K": -93, "900 K": -134}, "with_a_coefficient_of_at_least_100_microvolt_per_K": {"highest_power_factor_over_relaxation_time_1e10_W_per_m_K2_s": {"300 K": 9.2, "600 K": 31}, "doping_at_that_power_factor_per_cm3": {"300 K": 1e+20, "600 K": 7e+20}, "seebeck_coefficient_at_that_power_factor_microvolt_per_K": {"300 K": -129, "600 K": -101}}, "gap_of_these_bands_eV": 3.42}, "structure": {"cell": {"a": 5.864, "c": 14.259}, "sites": [["Pb", "6a", 0, 0, 0.25], ["Zr", "6b", 0, 0, 0], ["O", "18e", 0.4346, 0, 0.25]], "relaxed_in": "r²SCAN", "starting_structure": "a calculated one from the Open Quantum Materials Database"}, "ground_state": {"method": "r²SCAN", "program": "dft", "energy_above_hull_meV_per_atom": 50, "magnetic_order": "none"}, "notes_on_the_results": {"notes": ["The bands are r²SCAN's, corrected by a fit to HSE06's own levels at 52 k-points. Near the edges the fit misses a point that is left out of it by about 2 meV, on average.", "The bands have a gap of 3.42 eV, against a gap of 2.83 eV in r²SCAN with spin–orbit coupling.", "Within 0.3 eV of their bottom, the conduction bands have minima at the zone-boundary point k = (0, 0.5, 1) (3 valleys) and at the zone-boundary point k = (0, 0, 1.5) (one valley, shared by 2 bands, 0.26 eV higher). Here k is in the reciprocal axes of the conventional cell. Valleys with a barrier of under 15 meV between them count as one.", "The highest power factor is sought among the dopings of 10¹⁷ to 10²¹ per cm³ that give the coefficient the carriers' own sign, and leave the Fermi level within 0.5 eV of the gap. At 300 K it is still rising at one of those limits. At 300 and 600 K its coefficient is under 100 μV/K in size, so the carriers' own conduction of heat would leave a poor thermoelectric.", "The remaining notes are on the crystal's structure and ground state.", "Another structure of this formula, a measured one (COD 2003071) in space group Pbam, lies 16 meV per atom below the crystal."]}, "run_times": {"this_property": ["r²SCAN+SOC single point with band energies, 3 runs (10 atoms, 4×4×4 k-mesh): from 13 s (bands at 44 k-points) to 16 s (bands at 121 k-points) on 16 vCPUs (AMD EPYC), summing to 42 s.", "r²SCAN+SOC single point with band energies, 3 runs (10 atoms, 4×4×4 k-mesh): from 9 s to 11 s (both of those: bands at 6 k-points) on 4 vCPUs (AMD EPYC), summing to 31 s.", "Gaussian-process model of a hybrid's correction to the bands, 3 runs: 1 s each on 4 vCPUs (Intel Xeon), summing to 3 s.", "HSE06+SOC single point with band energies, 2 runs (10 atoms, 3×3×3 k-mesh, light settings): 69 s (bands at 20 k-points) and 1.8 min (bands at 26 k-points) on 16 vCPUs (AMD EPYC).", "BoltzTraP2, band interpolation and Boltzmann transport (10 atoms, 7 bands, 209 irreducible k-points): 5 s on 4 vCPUs (Intel Xeon).", "BoltzTraP2, band interpolation and search for valleys (10 atoms, 7 bands, 209 irreducible k-points): 3 s on 4 vCPUs (Intel Xeon).", "Together these used 61 vCPU-minutes."]}}